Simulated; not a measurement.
{"formula": "Rh2Al", "space_group": "Cmcm", "property": "optical response and colour of a metal", "method": {"name": "r²SCAN", "program": "dft", "known_error": "In our tests on 21 metals, its reflectance near 633 nm missed the measured one by 4 percentage points in the median, but by 19 to 28 in copper, TiN and AuAl₂, and in an earlier test by 38 in VN."}, "notes": ["The spectrum is that of independent particles, without local fields or spin–orbit coupling. The free electrons' damping isn't calculated, but taken as 0.1 eV. The transitions between bands are smeared by 0.1 eV, and their lifetimes, which would smooth peaks and dips, are left out.", "A reflectance is a flat surface's at normal incidence, and the colour is that of its mirror reflection in daylight. They and ε are means over polarisations. The film is free-standing and has that mean ε, and the sunlight is AM1.5G. The sphere is far smaller than the wavelength, and a value for a range is a mean over photon energy.", "The lowest plasmon is taken as the first energy at which ε₁ rises through zero with an ε₂ under 2, or under 5 if that zero is sharp. The strongest peak of energy loss can lie far higher. Over 8 eV ε₁ often grazes zero, so the plasmon can be many eV wide, and another zero could have counted. Its energy hasn't been tested against measurement."], "structure": {"cell": {"a": 2.902, "b": 13.033, "c": 4.283}, "sites": [["Rh", "4c", 0, 0.0832, 0.25], ["Rh", "4c", 0, 0.7717, 0.25], ["Al", "4c", 0, 0.4255, 0.25]], "relaxed_in": "r²SCAN", "starting_structure": "a calculated one from the Alexandria database"}, "values": {"unscreened_plasma_energy_of_free_electrons_eV": 4.63, "least_unscreened_plasma_energy_over_polarisations_eV": 3.63, "polarisation_of_plasmon_and_onset": "along a", "lowest_plasmon_eV": 17.8, "interband_onset_eV": null, "reflectance_percent": {"450 nm": 57, "550 nm": 61, "633 nm": 66, "650 nm": 66}, "permittivity_at_633_nm": {"ε1": -10, "ε2": 22}, "interband_ε2": {"0.5 eV": 73, "0.75 eV": 66, "1 eV": 51, "1.25 eV": 44, "1.5 eV": 37, "2 eV": 21, "3 eV": 12, "5 eV": 5.7}, "plasmonic_quality_−ε1/ε2_at_633_nm": 0.47, "colour_CIELAB": {"L*": 83, "a*": 2, "b*": 5, "C*": 5}, "sunlight_absorbed_by_an_opaque_piece_percent": 34, "daylight_through_a_10_nm_film_percent": 23, "width_of_hyperbolic_range_eV": 0.0, "absorption_of_a_small_sphere_in_water_um2_per_um3": {"400 to 700 nm": 16, "700 to 1350 nm": 3.4}, "mean_interband_ε2_from_800_to_2500_nm": 54}, "ground_state": {"method": "r²SCAN", "program": "dft", "energy_above_hull_meV_per_atom": 78, "magnetic_order": "none"}, "notes_on_the_results": {"notes": ["The free electrons' plasma energy is 4.63 eV (5.4 along a, 3.6 along b and 4.7 along c). The plasmon is given for light polarised along a, where the crystal conducts best. That polarisation's ε₁ first rises through zero at 5.77 eV, but with an ε₂ of 3.8 that is too damped to count as a plasmon. With such a loss a zero counts only if its width is under a fifth of its energy, and this one's width is 1.96 eV. The lowest zero that is sharp, or has little loss, is the plasmon at 17.80 eV.", "For light polarised along a, the ε₂ of the transitions between bands is already over 1 at 0.3 eV, the lowest energy that is looked at, so no onset is given. A clear window, in which it stays under 1 just above the plasmon, is looked for only where the plasmon lies under 5 eV.", "At 633 nm, depending on the polarisation, it reflects 68% along a, 62% along b and 66% along c, a contrast of 6 points.", "The absorption of a small sphere of it in water has no strong, clear peak between 0.5 and 5 eV, but rises to 77 μm² per μm³ by 5 eV. The sphere's plasmon needs ε₁ near −3.5 and a small ε₂.", "From 6.25 eV to 7.06 eV, ε₁ is negative for one polarisation and positive for another, and that is the widest of several such stretches. But to count as hyperbolic it has to be larger in size than ε₂ in both, and no such range is 0.05 eV wide. Within that stretch it comes nearest at 6.40 eV, where ε is 1.5 + 3.9i along a, −0.67 + 5.6i along b and −0.57 + 5.7i along c.", "The remaining notes are on the crystal's structure and ground state.", "Another structure of this formula, one from OQMD in space group Pnma, lies 16 meV per atom below the crystal."]}, "run_times": {"this_property": ["r²SCAN single point with independent-particle optics (6 atoms, 750 k-points, 85 bands, k·p interpolation between the k-points): 47 s on 4 vCPUs (Intel Xeon)."]}}